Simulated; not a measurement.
{"formula": "Mn4GaC2As", "space_group": "P-6m2", "property": "magnetic ground state among collinear orders", "method": {"name": "r²SCAN", "program": "dft", "known_error": "On metals of V to Ni other than oxides and halides in our tests, it told rightly whether a magnet has a net moment or is an antiferromagnet in 82 of 96, made strong magnets' net moments 14% too large on average, and gave moments to 13 of 22 that have no magnetic order. Its competing phases and elements may have used any of our builds. Put on one zero, their energies agreed within 0.13 meV per atom in nine of ten, but about one magnetic run in fifty ended in another state."}, "notes": ["The moments are spins alone, and a site's is that within a sphere whose radius is about 0.4 of its atom's shortest bond.", "A label such as Mn1 counts that element's sites, in the structure's order.", "Plain r²SCAN's moments in the antiferromagnetic metals that we tested were about right where the measured ones are large, but 1 to 2 μB too high where those are about 2 μB or less. Plain r²SCAN also gives moments, small or large, to many metals that have no magnetic order."], "caution": "Some of these results are doubtful; see the notes after them.", "values": {"magnetic_order": "antiferromagnetic", "kind_of_order_is_decided_in_this_method": true, "net_moment_μB_per_formula_unit": 0.0, "site_moments_μB": {"Mn1": [2.3, -2.3], "Mn2": [2.03, -2.03]}, "list_of_orders": [{"order": "the ground state's order (spins opposed in all of the Mn1–Mn2 pairs at 2.68 Å, all of the Mn1–Mn1 pairs at 3.72 Å and all of the Mn2–Mn2 pairs at 4.04 Å)", "energy_meV_per_magnetic_atom": -18.8}, {"order": "spins opposed in none of the Mn1–Mn2 pairs at 2.68 Å, none of the Mn1–Mn1 pairs at 3.72 Å and all of the Mn2–Mn2 pairs at 4.04 Å", "energy_meV_per_magnetic_atom": -9.7}, {"order": "spins opposed in all of the Mn1–Mn2 pairs at 2.68 Å, none of the Mn1–Mn1 pairs at 3.72 Å and all of the Mn2–Mn2 pairs at 4.04 Å", "energy_meV_per_magnetic_atom": -7.5}, {"order": "parallel spins", "energy_meV_per_magnetic_atom": 0}]}, "structure": {"cell": {"a": 2.992, "c": 11.753}, "sites": [["Mn", "2g", 0, 0, 0.3474], ["Mn", "2h", "1/3", "2/3", 0.174], ["Ga", "1a", 0, 0, 0], ["C", "2i", "2/3", "1/3", 0.2528], ["As", "1d", "1/3", "2/3", 0.5]], "relaxed_in": "r²SCAN", "starting_structure": "a calculated one from the Open Quantum Materials Database"}, "ground_state": {"method": "r²SCAN", "program": "dft", "energy_above_hull_meV_per_atom": 126}, "notes_on_the_results": {"notes": ["By their coarse meshes of k-points, the list's energies can be several meV off.", "Spins are opposed in all of the Mn1–Mn2 pairs at 2.67 Å and in none of the Mn1–Mn1 pairs at 2.99 Å. The spins form alternating (001) layers, 2.0 to 4.1 Å apart.", "This is the lowest state found from 24 collinear starts. The list's distances and energies, per Mn, are from rougher runs with fewer k-points, on the structure relaxed from parallel spins. With the two compared states relaxed and with the full k-points, this state lies 39 meV per Mn below parallel spins. The list leaves out further states, from −4.6 up.", "This order ends lower than in the list, after a relaxation that strains the crystal by up to 1.0% and shifts atoms by up to 0.05 Å."]}}